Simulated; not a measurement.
{"formula": "Ca4PdO6", "space_group": "R-3c", "property": "Bader charges", "method": {"name": "r²SCAN, with Bader's analysis of the density", "program": "our DFT code", "known_error": "In our tests on over 100 crystals, our DFT code's and VASP's mean charges of an element differed by 0.01 e in the median, and by about 0.3 e at most, in perchlorates, where our DFT code's match a calculation with all the electrons."}, "notes": ["Sites are numbered by element in the order of the structure's list, and are given only where an element's atoms differ by 0.05 e or more.", "A Bader charge is not an oxidation state: in a salt it's usually smaller, and in an alloy it also counts how the atoms share the space.", "Our own script averages the atoms' charges, and gives any maximum of the density on a bond between two like atoms of a non-metal or metalloid to those atoms.", "The remaining notes are on the crystal's structure and ground state.", "In our tests on compounds of Rh, Ir, Pd, Pt or Au with oxygen or a halogen, the gap in r²SCAN was typically 30 to 50% narrower than HSE06's, which may itself be too wide."], "structure": {"cell": {"a": 9.279, "c": 11.184}, "sites": [["Ca", "6a", 0, 0, 0.25], ["Ca", "18e", 0.3663, 0, 0.25], ["Pd", "6b", 0, 0, 0], ["O", "36f", 0.033, 0.1917, 0.3956]], "relaxed_in": "r²SCAN", "starting_structure": "a calculated one from the Materials Project"}, "values": {"mean_charges_e": {"Ca": 1.57, "Pd": 1.34, "O": -1.27}, "charges_of_unlike_sites_e": {"Ca1": 1.5, "Ca2": 1.59}, "mean_basin_volumes_Å3": {"Ca": 11.6, "Pd": 10.4, "O": 13.7}}, "ground_state": {"method": "r²SCAN", "program": "our DFT code", "energy_above_hull_meV_per_atom": 0, "magnetic_order": "none"}, "run_times": {"this_property": ["Our DFT code, r²SCAN single point with Bader charges (22 atoms, 128 k-points): 13 s on 4 vCPUs (AMD EPYC)."]}}